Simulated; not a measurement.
{"formula": "Sr2Au2Al", "space_group": "C2/c", "property": "orbital make-up of the electronic states", "method": {"name": "r²SCAN, with Löwdin's projections of the states", "program": "our DFT code", "known_error": "In our tests on 61 crystals, our DFT code and VASP agreed within 0.05 eV on a centre and 1 point on a share nine times in ten, but another choice of orbitals often changes a share by 10 to 60% of itself, and typically moves a centre by 0.1 eV, or by 0.3 for an early metal's d and 0.7 for a metal's p."}, "notes": ["Our DFT code projects the states on free atoms' orbitals, made orthogonal by Löwdin's method, and our own script averages over energy, so counts and shares are approximate.", "A shell's centre is the mean energy of the middle 80% of its filled states, over all its element's atoms, and its marks are the means around their 10% and 90% points. Its count includes its share of the bonds, so a formally empty shell has one too.", "Energies are from the Fermi level, and states are counted down to −12 eV, or −17 for Al 3p. A shell may have gaps between its marks, so its centre is a mean and needn't be a level. Weight in a distant band can pull a mark far out, and the centre too.", "Densities of states are of both spins, and are converged to about 5%, except beside narrow peaks and in dips. Those at the Fermi level are averaged over about 0.1 eV, so beside a steep edge they take in its tail.", "The rest of the states lies in shells that aren't named, such as most elements' outer s, or in no orbital, as between the atoms. Most metals' empty p shells aren't projected on, so their neighbours' counts and shares take in part of that weight.", "The empty d shell of Sr is projected on for the shares, and not for the counts.", "The d shell of Sr is wide enough to take in part of the neighbours' states, so its weight at the Fermi level can be too high.", "These states are calculated without spin–orbit coupling, which would split Au 5d."], "values": {"filled_shells": {"Au 5d": {"electrons_per_atom": 9.8, "centre_eV": -4.94, "lower_mark_eV": -5.7, "upper_mark_eV": -4.1}, "Al 3p": {"electrons_per_atom": 2.9, "centre_eV": -2.38, "lower_mark_eV": -5.7, "upper_mark_eV": -0.3}}, "states_at_the_fermi_level_per_eV_per_atom": 0.6, "mean_states_per_eV_per_atom_in_ranges_from_the_fermi_level": {"−1.5 to 0 eV": 0.43, "−0.3 to 0 eV": 0.56, "0 to 0.3 eV": 0.53, "0 to 1.5 eV": 0.65}, "shares_at_the_fermi_level_percent": {"Sr 4d": 40, "Al 3p": 31, "Au 5d": 6, "the rest": 24}, "states_at_the_fermi_level_per_eV_per_atom_of_its_element": {"Sr 4d": 0.6, "Au 5d": 0.093, "Al 3p": 0.92}}, "structure": {"cell": {"a": 10.838, "b": 6.166, "c": 8.095, "beta": 102.6}, "sites": [["Sr", "8f", 0.1525, 0.1266, 0.1519], ["Au", "8f", 0.1253, 0.3655, 0.5037], ["Al", "4e", 0, 0.6122, 0.25]], "relaxed_in": "r²SCAN", "starting_structure": "a calculated one from the Alexandria database"}, "ground_state": {"method": "r²SCAN", "program": "our DFT code", "energy_above_hull_meV_per_atom": 49, "magnetic_order": "none"}, "notes_on_the_results": {"notes": ["Within 1.5 eV of the Fermi level the density of states, per eV and atom and averaged over about 0.1 eV, is highest (1.01) at +1.05 eV. Within 1.5 eV of the Fermi level it is lowest (0.31) at −0.95 eV.", "The remaining notes are on the crystal's structure and ground state.", "Another structure of this formula, one from Alexandria in space group C2/m, lies 11 meV per atom below the crystal."]}, "run_times": {"this_property": ["Our DFT code, r²SCAN single point with density of states, 2 runs (10 atoms, 245 k-points, 1,521-point k-mesh for the density of states): 59 to 71 s each on 16 vCPUs (Intel Xeon).", "Of these, the runs added for the analysis of the shells (methods run: r²SCAN) used 19 vCPU-minutes.", "Of these, the runs added for the analysis of the Fermi level (methods run: r²SCAN) used 16 vCPU-minutes.", "A calculation may also rest on runs that weren't added for it."]}}